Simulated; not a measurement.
{"formula": "MgZnS2", "space_group": "P-4m2", "property": "point defect", "of": {"defect": "Zn on S's site"}, "method": {"name": "HSE06 supercell at one k-point, with the atoms held where r²SCAN left them after a search in PBEsol, and corrected for its size", "program": "VASP 6.6.1, with our DFT code for the band gap and the permittivities, and pydefect 0.10.1 for the correction", "known_error": "This sort of defect wasn't checked systematically, but donors' levels deeper than 0.1 eV were 0.3 eV from measured ones on average, and anion vacancies' 0.5 eV."}, "notes": ["Charges from +4 to −4 were calculated, in a supercell of 48 atoms whose images lie 10.3 Å apart. There, at one mean-value k-point, away from Γ, VASP relaxed 33 defect structures with PBEsol, and then, with r²SCAN, the best at each charge that the defect held. A relaxation stops, often at its first step in the second functional, once it is predicted to gain under 4 meV more in the first or 8 meV in the second, and that gain is counted. One that runs out of steps may have up to 50 meV left. The size correction (after Kumagai and Oba) uses a static permittivity of 7.2 to 7.5 by axis.", "The remaining notes are on the crystal's structure and ground state.", "The gap in r²SCAN is typically 20 to 30% too narrow, by our tests."], "caution": "Some of these results are doubtful; see the notes after them.", "structure": {"cell": {"a": 3.901, "c": 5.545}, "sites": [["Mg", "1a", 0, 0, 0], ["Zn", "1c", 0.5, 0.5, 0.5], ["S", "2g", 0, 0.5, 0.2626]], "relaxed_in": "r²SCAN", "starting_structure": "a calculated one from the Materials Project"}, "values": {"host_band_gap_eV": 3.81, "stable_charges": [4, 2, 1, 0, -1], "further_charges_may_be_stable": true, "transition_levels": [{"charges": "+4/+2", "above_valence_band_eV": 0.41, "below_conduction_band_eV": 3.4}, {"charges": "+2/+1", "above_valence_band_eV": 2.2, "below_conduction_band_eV": 1.61}, {"charges": "+1/0", "above_valence_band_eV": 2.55, "below_conduction_band_eV": 1.25}, {"charges": "0/-1", "above_valence_band_eV": 3.32, "below_conduction_band_eV": 0.49}]}, "ground_state": {"method": "r²SCAN", "program": "our DFT code", "energy_above_hull_meV_per_atom": 31, "magnetic_order": "none"}, "notes_on_the_results": {"notes": ["VASP then ran HSE06 on seven of the defect's structures and on the perfect cell, with the atoms held. Those are the states that were stable in r²SCAN or might become so, and the hybrid hasn't tested any other charge. The valence-band top is the perfect cell's highest level, moved by r²SCAN's step from its k-point to the true top, and the gap of 3.8 eV is HSE06's by our DFT code.", "As the Fermi level rises through the gap, the defect's charge goes from +4 to +2, then +1, then 0, then −1. (+4/+2) lies 0.41 eV above the valence-band top and 3.40 eV below the conduction-band bottom. It takes more than one electron at once, but there the charge +3 lies 0.02 eV higher, so near that a negative U isn't shown. (+2/+1) lies 2.20 eV above the valence-band top and 1.61 eV below the conduction-band bottom. (+1/0) lies 2.55 eV above the valence-band top and 1.25 eV below the conduction-band bottom. (0/−1) lies 3.32 eV above the valence-band top and 0.49 eV below the conduction-band bottom.", "Counting from the valence-band top, the study from r²SCAN's energies, in the same gap, has (+4/+2) at 0.34 eV; (+2/+1) at 2.07 eV; (+1/0) at 2.49 eV; (0/−1) at 3.24 eV.", "At a charge of −1, with one unpaired electron and 44% of the atoms' spin on two Zn, it has 2 Zn at 2.30 Å and 2 Mg at 2.63 Å, where S had 2 Zn at 2.35 Å and 2 Mg at 2.43 Å, and lies 0.5 Å off the site. At a charge of 0, it has 2 Zn at 2.30 to 2.36 Å and 2 Mg at 2.77 Å, where S had 2 Zn at 2.35 Å and 2 Mg at 2.43 Å, and lies 0.5 Å off the site. At a charge of +1, with one unpaired electron and 68% of the atoms' spin on three Zn, it has 2 Zn at 2.44 to 2.48 Å and 2 Mg at 2.93 Å, where S had 2 Zn at 2.35 Å and 2 Mg at 2.43 Å, and lies 0.5 Å off the site. At a charge of +2, it has 2 Zn at 2.63 Å, 3 S at 2.65 to 2.71 Å and 2 Mg at 2.77 to 3.38 Å, where S had 2 Zn at 2.35 Å and 2 Mg at 2.43 Å (of which 1 Mg is now 4.13 Å away), and lies 1.5 Å off the site. At a charge of +4, it has 3 S at 2.22 Å, where S had 2 Zn at 2.35 Å and 2 Mg at 2.43 Å (of which 2 Mg are now 3.58 to 5.57 Å away and 2 Zn are now 3.45 Å away), and lies 2.7 Å off the site, and one Mg atom has moved 0.8 Å away from the defect's site.", "At a charge of +4 it has moved so far that it is really an interstitial beside a vacancy. Only the nearest neighbours are listed, so longer bonds may be left out.", "HSE06 often makes so wide a gap too narrow, by a few tenths of an eV or, in the widest, by over 2 eV, so levels may lie further from one edge or both than is given, and one just inside the true gap may be missed."]}, "run_times": {"this_property": ["Our DFT code, r²SCAN single point (4 atoms, 96 k-points): 4 s on 4 vCPUs (AMD EPYC).", "Our DFT code, HSE06 single point (4 atoms, 64 k-points): 4 s on 16 vCPUs (AMD EPYC).", "Our DFT code, r²SCAN single point with band energies (4 atoms, 216 k-points, bands at 4 k-points): 5 s on 4 vCPUs (Intel Xeon 6975P-C).", "Our DFT code, r²SCAN DFPT Γ-point phonons, permittivity and Born charges with their ground state (4 atoms, 96 k-points, further k-points of its own for the field's response): 24 s on 4 vCPUs (Intel Xeon 6975P-C).", "pydefect, finite-size charge corrections, 42 runs: 1 to 3 s each on 4 vCPUs, summing to 89 s.", "Its runs, timed or not, include those on the perfect crystal, and the semilocal search for the defect's structures."]}}